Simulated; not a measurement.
{"fragment": "cyclo[CCCHCHCHCH]", "formula": "C6H4", "face": "RuAl(100)", "about": "Part of a network of reactions for the thermal atomic layer deposition of RuAl on itself. The slab was cut from the crystal at rev-vdW-DF2's lattice (a = 2.993 Å), and is 8.8 Å thick, with its lowest 57% of atoms held and Al outermost. In rev-vdW-DF2 it had the lowest surface energy of 8 endings of 5 low-index faces that aren't polar, each in its smallest cell, at chemical potentials midway between those of the film's equilibria with its two neighbouring solids. In rev-vdW-DF2's tests of this slab with Cl, CO and an adatom, a finer k-mesh than the energies' moved an energy of adsorption by up to 0.02 eV (0.9%), a wider cell (where the site was the same) by 0.02 eV (0.9%), and more held layers by 0.02 eV (1.2%), where the percentages are of those energies' mean size.", "method": "Plane-wave PAW DFT. rev-vdW-DF2 made the structures and vibrations, from starts that learned potentials proposed, and r²SCAN+rVV10, optB88-vdW and RPBE are single points on those structures. optB88-vdW is close kin to rev-vdW-DF2, so their agreement shows little, and RPBE has no dispersion, so it binds large fragments too weakly. A star marks what is adsorbed. Each fragment is alone in its cell on a clean face, where a film that grows is crowded and rough. Energies are electronic, with no zero-point energy unless they say so. The slab is Al48Ru36, with its lowest 48 atoms held, in a cell of 1.07 nm² by 27.5 Å, with a dipole correction. Its k-mesh is 2×2 shifted for structures and 3×3 for energies, which are extrapolated from a Gaussian smearing of 0.2 eV. Each energy had a search for lower electronic states. rev-vdW-DF2's also tested for a magnet, and the other methods have spin only where it found one. Free molecules and solids were relaxed in rev-vdW-DF2 too, in cells and meshes of their own, and each method has one cutoff for them and the slab. Atoms count as bonded within 1.22 times the sum of their covalent radii plus 0.1 Å, and hollows of different stacking aren't told apart. Wavenumbers are with the slab held still, so by the reduced mass the stretch of a bond to one of its atoms is too low, by up to about half where that atom is much the lighter.", "search": "The learned potential PET-MAD relaxed 112 starts, which were made by docking it at random sites. It then tried 96 changes to the lowest. Another learned potential relaxed 144 more starts. DFT relaxed 4 of the proposed structures.", "known_errors": ["Against 9 binding energies of H, O and small molecules on Ru, Rh and Ir, derived from measurements, the mean absolute error was 0.33 eV (29% of the mean size) in rev-vdW-DF2, 0.49 (43%) in r²SCAN+rVV10, 0.33 (29%) in optB88-vdW and 0.29 (25%) in RPBE. In rev-vdW-DF2, all of them were too strong. RPBE's error is mostly that of NH₃ and two alkanes, which it binds too weakly or not at all. In rev-vdW-DF2, 7 differences between them of over 0.2 eV (0.61 on average) were 25% off, and 100% had the right sign. So rev-vdW-DF2 missed our pass mark (0.2 eV and 25%, with differences under 50% off and 85% right in sign). Trends between faces are barely tested. No measured case had a halogen, a precursor or a large ligand, or was on Mo or a compound.", "A random 75 early fragments were searched again, about three times as hard and from another seed. In rev-vdW-DF2 that found a state over 0.1 eV lower (3% of a mean formation energy) in 6 of them, by at most 0.8 eV. The larger ones among them had had about 50 to 65 starts on PET-MAD, where later ones have 112."], "first_starts_that_became_something_else_on_PET-MAD": {"cyclo[CCCHCCHCH]* + H*": 2}, "formation_energy_eV": {"reaction": "6 CH4(g) → cyclo[CCCHCHCHCH]* + 10 H2(g)", "rev-vdW-DF2": 6.62, "r²SCAN+rVV10": 7.78, "optB88-vdW": 6.38, "RPBE": 7.76, "range": "1.40 eV, 20% of their mean size (1.40 eV without RPBE)", "signs": "agree"}, "in_rev-vdW-DF2": {"bonded": "C to 1 Al (×2)", "bonds_to_the_slab_Å": {"C1–Al(s)": [2.0], "C2–Al(s)": [2.0]}, "own_bonds_Å": {"C1–C2": 1.43, "C2–C3": 1.4, "C3–C5": 1.4, "C5–C7": 1.4, "C1–C9": 1.4, "C7–C9": 1.4}, "bader_charge_e": -1.52, "bader_charges_e": {"C1": -0.67, "C2": -0.67, "C3": -0.04, "C5": -0.03, "C7": -0.03, "C9": -0.04}, "work_function_eV": {"clean": 3.36, "with_it": 4.01}, "largest_move_of_a_slab_atom_Å": 0.26, "structure_Å": "C1 0.00 0.00 2.12; C2 0.79 1.19 2.12; C3 1.18 1.75 3.35; H4 1.78 2.66 3.37; C5 0.79 1.17 4.56; H6 1.10 1.62 5.51; C7 0.02 0.01 4.56; H8 -0.28 -0.45 5.51; C9 -0.37 -0.57 3.35; H10 -0.98 -1.48 3.37; Al(s) -0.42 -0.62 0.26; Al(s) 1.21 1.81 0.26"}, "run_times": ["a search for a fragment's poses with the learned potential PET-MAD (94 atoms): 652 s on 16 vCPUs (AMD EPYC).", "relaxations with a learned potential, and not DFT (94 atoms): 18 s on one shared H100.", "rev-vdW-DF2 relaxation of a slab, 5 runs (84 to 94 atoms): 28 to 401 s each on 16 vCPUs (AMD EPYC).", "rev-vdW-DF2 single point on a slab, with a search for lower electronic states, 3 runs (84 to 94 atoms): 16 to 301 s each on 16 vCPUs (AMD EPYC).", "r²SCAN+rVV10 single point on a slab, with a search for lower electronic states, 2 runs (84 to 94 atoms): 105 to 169 s each on 16 vCPUs (AMD EPYC).", "optB88-vdW single point on a slab, with a search for lower electronic states, 2 runs (84 to 94 atoms): 30 to 67 s each on 16 vCPUs (AMD EPYC).", "RPBE single point on a slab, with a search for lower electronic states, 2 runs (84 to 94 atoms): 25 to 52 s each on 16 vCPUs (AMD EPYC, Intel Xeon).", "rev-vdW-DF2 force constants of an adsorbate by finite differences in the DFT code, 2 runs (94 atoms): 400 to 716 s each on 16 vCPUs (AMD EPYC)."]}